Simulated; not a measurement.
{"formula": "Ba8Sb4OF2", "space_group": "I4/mmm", "property": "Bader charges", "method": {"name": "r²SCAN+rVV10, with Bader's analysis of the density", "program": "our DFT code", "known_error": "In our tests on over 100 crystals, our DFT code's and VASP's mean charges of an element differed by 0.01 e in the median, and by about 0.3 e at most, in perchlorates, where our DFT code's match a calculation with all the electrons."}, "notes": ["Sites are numbered by element in the order of the structure's list, and are given only where an element's atoms differ by 0.05 e or more.", "A Bader charge is not an oxidation state: in a salt it's usually smaller, and in an alloy it also counts how the atoms share the space.", "Our own script averages the atoms' charges, and gives any maximum of the density on a bond between two like atoms of a non-metal or metalloid to those atoms.", "The values leave out spin–orbit coupling.", "The remaining notes are on the crystal's structure and ground state.", "Without spin–orbit coupling, a narrow gap in r²SCAN+rVV10 of a compound of Sb, Te, Hg or Tl can be too wide as well as too narrow.", "With spin–orbit coupling a gap in r²SCAN+rVV10 is usually too narrow, so it needn't be nearer the real one than the gap without."], "structure": {"cell": {"a": 5.191, "c": 37.855}, "sites": [["Ba", "4c", 0, 0.5, 0], ["Ba", "4d", 0, 0.5, 0.25], ["Ba", "4e", 0, 0, 0.0841], ["Ba", "4e", 0, 0, 0.3411], ["Sb", "4e", 0, 0, 0.179], ["Sb", "4e", 0, 0, 0.4333], ["O", "2a", 0, 0, 0], ["F", "4e", 0, 0, 0.2718]], "relaxed_in": "r²SCAN+rVV10", "starting_structure": "a calculated one, made by putting other elements into a structure from the Materials Project or the Crystallography Open Database and relaxing it with the learned potential PET-OMat"}, "values": {"mean_charges_e": {"Ba": 1.36, "Sb": -1.9, "O": -1.48, "F": -0.89}, "charges_of_unlike_sites_e": {"Ba1": 1.3, "Ba2": 1.42, "Ba3": 1.34, "Ba4": 1.38}, "mean_basin_volumes_Å3": {"Ba": 29.0, "Sb": 58.5, "O": 17.0, "F": 13.7}}, "ground_state": {"method": "r²SCAN+rVV10", "program": "our DFT code", "energy_above_hull_meV_per_atom": 7, "magnetic_order": "none"}, "run_times": {"this_property": ["Our DFT code, r²SCAN+rVV10 single point with Bader charges (15 atoms, 81 k-points): 1.8 min on 4 vCPUs (Intel Xeon)."]}}